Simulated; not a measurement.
{"material": "amorphous In₆₃Sn₃₇ oxide", "nominal_atomic_percent": {"In": 23.46, "O": 62.76, "Sn": 13.78}, "how_its_cells_were_made": "The learned potential PET-MAD-S 1.6 cooled 6 melts of about 102 atoms (starting temperature 3400 to 4000 K) at 75 to 89 K/ps, with its pressure corrected to DFT's, to 45% of their starting temperature, and then to 300 K in a few ps. VASP, in r²SCAN+rVV10 without spin, then relaxed each glass's atoms and volume at 0 K. Springs kept the hot anions from pairing. So fast a quench leaves more disorder than a real glass has, and the composition may really crystallise or unmix.", "cell": "Number 2 of 6. One cell's values scatter about the glass's.", "atoms_in_the_cell": {"In": 24, "O": 64, "Sn": 14}, "structure": {"method": "A learned potential's quench, last relaxed in r²SCAN+rVV10 by our DFT code.", "cubic_cell_side_angstrom": 11.02, "positions_angstrom": {"In": [[5.95, 2.27, 7.59], [4.51, 0.28, 4.08], [5.61, 8.43, 4.25], [10.09, 7.13, 7.79], [2.45, 5.9, 4.39], [4.24, 0.29, 0.19], [4.15, 10.26, 7.53], [3.88, 2.91, 2.67], [10.53, 7.14, 2.12], [1.82, 6.81, 10.52], [0.22, 9.93, 10.99], [5.01, 7.8, 10.35], [10.91, 4.01, 3.42], [0.69, 4.31, 8.19], [8.47, 8.61, 10.21], [5.18, 4.88, 5.78], [7.11, 10.17, 1.74], [10.31, 1.33, 5.57], [9.62, 1.17, 1.68], [9.49, 1.82, 9.11], [0.3, 10.02, 7.74], [3.77, 4.21, 10.04], [3.18, 8.69, 1.98], [7.83, 5.79, 4.46]], "O": [[3.77, 0.35, 9.28], [6.03, 0.23, 7.94], [10.52, 8.51, 3.7], [1.11, 6.45, 8.34], [8.01, 4.36, 10.58], [2.71, 2.28, 10.74], [2.8, 1.59, 4.38], [10.29, 3.25, 1.49], [6.02, 6.18, 0.3], [4.34, 9.82, 5.45], [2.36, 9.06, 7.93], [8.62, 7.02, 5.95], [4.13, 4.74, 3.69], [1.63, 4.78, 10.67], [0.95, 5.83, 2.9], [2.81, 0.96, 7.1], [3.97, 7.31, 3.38], [9.1, 6.97, 0.6], [2.04, 7.62, 5.54], [3.47, 0.81, 2.06], [3.45, 6.84, 0.9], [1.75, 2.97, 2.37], [9.52, 0.47, 7.6], [4.5, 4.05, 1.03], [5.02, 8.18, 8.06], [6.61, 9.04, 11.01], [6.35, 5.45, 7.62], [8.15, 6.86, 8.84], [7.95, 0.81, 2.82], [6.6, 6.17, 2.79], [10.56, 8.59, 6.38], [3.63, 9.31, 0.07], [7.94, 9.17, 8.13], [5.55, 3.09, 9.61], [8.53, 1.6, 10.87], [1.45, 4.11, 5.04], [0.84, 10.83, 5.84], [0.2, 2.79, 9.63], [8.99, 10.7, 5.27], [6.07, 0.92, 0.73], [0.55, 2.46, 6.93], [7.64, 8.64, 3.27], [9.36, 2.97, 4.51], [7.06, 1.43, 5.83], [10.83, 1.01, 3.52], [6.94, 4.07, 5.0], [9.24, 5.56, 2.93], [0.65, 0.74, 0.98], [7.93, 2.89, 8.18], [0.71, 0.18, 9.36], [4.49, 2.99, 6.29], [9.8, 5.03, 7.88], [2.62, 3.46, 8.25], [6.97, 9.15, 5.83], [9.27, 10.05, 0.74], [10.49, 8.68, 9.34], [5.5, 1.98, 3.56], [5.16, 9.79, 2.68], [1.99, 9.87, 3.26], [6.01, 6.8, 5.46], [7.28, 3.59, 1.94], [3.58, 6.37, 9.35], [1.0, 8.18, 0.87], [3.37, 5.65, 6.41]], "Sn": [[2.47, 2.67, 6.09], [8.86, 8.8, 4.84], [2.17, 1.51, 8.93], [7.68, 10.79, 6.87], [1.61, 0.86, 2.83], [7.93, 4.83, 8.65], [1.02, 9.13, 4.89], [0.98, 3.06, 0.49], [6.83, 7.57, 7.25], [7.41, 2.38, 4.02], [6.84, 2.67, 0.18], [2.93, 7.21, 7.51], [7.82, 5.54, 1.25], [4.78, 5.83, 2.01]]}}, "density": {"method": "The volume that VASP's r²SCAN+rVV10 gave after the learned potential's quench.", "known_error": "It was 4% from the measured density (root mean square) in 45 oxide glasses and dense films.", "g_per_cm3": 6.75}, "thermal_conductivity": {"method": "Calculated by the harmonic theory of Allen and Feldman, in r²SCAN+rVV10 without spin, by our plane-wave PAW DFT code. That relaxed the cell's atoms again at its volume, to 0.003 eV/Å, and found its force constants by perturbation theory, at 500 eV and Γ. They were interpolated to 4×4×4 wavevectors, with the long-ranged forces of the Born charges. A mode's diffusivity sums its couplings to the others by the heat flux, and we gave that sum's delta function a Gaussian's standard deviation of 0.98 meV, which is four spacings of the lower half of the modes. The modes have Bose–Einstein statistics, and the structure is frozen at every temperature. Anharmonicity, the long free paths of sound waves, any electrons' heat and a film's interfaces are left out.", "known_error": "It usually reads low, and it failed its check on films. For about 55 bulk oxide glasses at room temperature, it gave a median 0.8 of the measured value, and 0.65 to 1.1 for eight in ten. About a quarter of those were measured as diffusivities, which we multiplied by our own heat capacities. For 19 oxide and nitride films the median was 0.8 too, but that range was 0.5 to 1.6, and it predicted the changes between one laboratory's films no better than assuming none. In–Zn and In–Ga–Zn oxides read 0.45 to 0.75, and no oxide of Hf or Zr could be checked. Other temperatures are nearly unchecked, and the cold values can be much lower still, as Si₃N₄'s was at 100 K.", "at_300_k_w_per_m_k": 0.798, "along_x_y_and_z_at_300_k_w_per_m_k": [0.783, 0.83, 0.781], "by_temperature_w_per_m_k": {"100 K": 0.44, "150 K": 0.584, "200 K": 0.683, "250 K": 0.751, "300 K": 0.798, "400 K": 0.854, "500 K": 0.885, "600 K": 0.903}}, "dielectric_response": {"method": "Perturbation theory in r²SCAN+rVV10 by our DFT code, on a shifted 2×2×2 mesh, with the ions' part from the harmonic modes at Γ. One soft mode can dominate that part in a cell.", "known_error": "These weren't themselves checked against measurements. In 356 oxide cells both constants were a median 2% above those of a method in VASP, whose static constant erred by about 25% against measured oxides. That one was 1.6 to 1.8 times too high for five of nine films with much La or Zr, and only 0.4 to 0.6 of the four highest measured constants, those of Nb₂O₅, SrTa₂O₆, LaLuO₃ and a bismuth borate.", "electronic_dielectric_constant": 4.47, "static_dielectric_constant": 15.5, "mean_born_charges_e": {"In": 3.33, "O": -2.13, "Sn": 4.01}}, "run_times": ["r²SCAN+rVV10 relaxation, perturbation theory with a field and Allen–Feldman sums in our DFT code (102 atoms): 716 s on 16 vCPUs (AMD EPYC)."]}